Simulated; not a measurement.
{"formula": "TiNiSn", "space_group": "F-43m", "property": "relaxed structure and ground state", "method": {"name": "LDA", "program": "dft", "in_general": "The crystal is relaxed with density functional theory in a plane-wave PAW code, using LDA, the local density approximation, with spin. DFT starts from a learned potential's guess (PET-MAD or PET-OMat) where that lies near the starting structure, and from the starting structure too where the guess goes far. A few collinear magnetic orders are tried wherever a moment survives, and the relaxation keeps the starting symmetry unless such an order lowers it. All this is at 0 K, for perfectly ordered crystals, without zero-point energy, spin–orbit coupling, a Hubbard U or long-range dispersion forces.", "caveats": ["Its PAW files were made for PBE, and in tests two programs' LDA formation energies typically differed by 0.01 eV per atom, and by 0.02 in oxides."]}, "structure": {"cell": {"a": 5.811}, "sites": [["Ti", "4a", 0, 0, 0], ["Ni", "4c", 0.25, 0.25, 0.25], ["Sn", "4b", 0.5, 0.5, 0.5]], "relaxed_in": "LDA", "starting_structure": "a calculated one from the Materials Project", "before_relaxation": {"space_group": "F-43m", "cell": {"a": 5.907}, "sites": [["Ti", "4a", 0, 0, 0], ["Ni", "4c", 0.25, 0.25, 0.25], ["Sn", "4b", 0.5, 0.5, 0.5]]}}, "values": {"volume_Å3_per_atom": 16.35, "density_g_per_cm3": 7.62, "formation_energy_eV_per_atom": -0.611, "band_gap_eV": 0.48, "least_direct_gap_eV": 1.19, "magnetic_order": "none"}, "notes_on_the_results": {"notes": ["Relaxed TiNiSn: space group F-43m, 3 atoms in the primitive cell, 16.35 Å³ per atom, 7.62 g/cm³", "Neighbours: Ti has 4 Ni at 2.52 Å and 6 Sn at 2.91 Å. Ni has 4 Ti at 2.52 Å and 4 Sn at 2.52 Å. Sn has 4 Ni at 2.52 Å and 6 Ti at 2.91 Å.", "Formation energy: −0.611 eV per atom, from ω-Ti (space group P6/mmm; LDA puts this form 24 meV per atom lower than hcp Ti), ferromagnetic fcc Ni (space group Fm-3m) and white Sn (space group I4_1/amd; LDA puts this form 18 meV per atom lower than grey Sn).", "Magnetism: no moments survive from a start with parallel spins.", "Band gap (LDA): 0.48 eV, indirect, from Γ to X. The least direct gap is 1.19 eV, at X."]}, "run_times": {"this_calculation": ["LDA single point, 3 runs (3 atoms): from 1 s (1,024 k-points) to 2 s (6×6×6 k-mesh, spin-polarised) on 4 vCPUs (AMD EPYC), summing to 4 s.", "LDA relaxation (3 atoms, 7×7×7 k-mesh, 4 steps): 3 s on 4 vCPUs (AMD EPYC).", "LDA single point with band energies, 3 runs (3 atoms, 432 k-points): from 1 s (bands at 17 k-points) to 3 s (bands at 97 k-points) on 4 vCPUs (AMD EPYC), summing to 6 s.", "Together these used 52 vCPU-seconds."]}}